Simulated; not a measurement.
{"formula": "Ba2Sc2Bi2As", "space_group": "I4/mmm", "property": "relaxed structure and formation energy", "method": {"name": "r²SCAN+rVV10", "program": "our DFT code"}, "notes": ["A learned potential took the relaxation's first steps, and DFT finished it. No distortion of lower symmetry was looked for, except any that an order of spins or orbitals brings, so the crystal may be unstable against one.", "The values with spin–orbit coupling rest on a further run, with no atom moved. All the others leave it out. In our tests on six compounds, our DFT code and VASP differed by 0.01 eV per atom on average in the coupling's effect on the formation energy.", "The hull is built from a list of measured and predicted phases of these elements, in the same method. Most of those were relaxed by a learned potential and then loosely by DFT, which in a few left the potential's cell as it was.", "In our tests the cohesive energies of 22 transition metals missed by 0.4 eV per atom on average, and a compound carries its elements' errors in proportion.", "Without spin–orbit coupling, which lowers free atoms of Tl, Pb, Bi and Po, the cohesive energy is too high.", "Our list of phases has no other structure of this formula, so none was compared."], "values": {"formation_energy_eV_per_atom": -1.149, "energy_above_hull_meV_per_atom": 66, "cohesive_energy_eV_per_atom": 4.15, "band_gap_eV": 0.0, "states_at_fermi_level_per_eV_per_atom": null, "unenhanced_sommerfeld_coefficient_mJ_per_K2_per_mol_of_atoms": null, "density_g_per_cm3": 6.16, "volume_Å3_per_atom": 33.03, "magnetic_order": "none", "formation_energy_with_spin_orbit_eV_per_atom": -1.132, "band_gap_with_spin_orbit_eV": 0.0, "states_at_fermi_level_with_spin_orbit_per_eV_per_atom": null, "dimensions_of_bonding": 3, "is_polar": false, "nearest_neighbours_Å": {"Sc–As": 2.54, "Ba–As": 3.13, "Sc–Bi": 3.3}, "neighbours": {"Ba": "1 As at 3.13 Å and 5 Bi (1 at 3.71 and 4 at 3.74 Å)", "Sc": "2 As at 2.54 Å (180° apart), 4 Bi at 3.30 Å and 4 Sc at 3.60 Å", "Bi": "4 Sc at 3.30 Å and 5 Ba (1 at 3.71 and 4 at 3.74 Å)", "As": "4 Sc at 2.54 Å and 2 Ba at 3.13 Å [AsSc₄Ba₂ octahedron]"}, "lowest_mixture_of_other_formulas": [{"formula": "Ba3ScBi3", "space_group": "P2_1/c", "share_of_atoms": 0.667, "formation_energy_eV_per_atom": -1.113, "structure_is_by_analogy": true}, {"formula": "Sc3As2", "space_group": "Pnma", "share_of_atoms": 0.238, "formation_energy_eV_per_atom": -1.343, "structure_is_from": "the Materials Project"}, {"formula": "ScAs", "space_group": "Fm-3m", "share_of_atoms": 0.095, "formation_energy_eV_per_atom": -1.612, "structure_is_from": "the Materials Project"}], "energy_above_that_mixture_meV_per_atom": 66}, "structure": {"cell": {"a": 5.085, "c": 17.889}, "sites": [["Ba", "4e", 0, 0, 0.1749], ["Sc", "4c", 0, 0.5, 0], ["Bi", "4e", 0, 0, 0.3825], ["As", "2a", 0, 0, 0]], "relaxed_in": "r²SCAN+rVV10", "before_relaxation": {"source": "a calculated one from the Alexandria database", "space_group": "I4/mmm", "cell": {"a": 5.134, "c": 18.119}, "sites": [["Ba", "4e", 0, 0, 0.174], ["Sc", "4c", 0, 0.5, 0], ["Bi", "4e", 0, 0, 0.3834], ["As", "2a", 0, 0, 0]]}}, "notes_on_the_results": {"notes": ["The formation energy is relative to bcc Ba, hcp Sc (ferromagnetic in r²SCAN+rVV10, unlike the real metal; the moments lower that metal by about 40 meV per Sc atom), rhombohedral Bi and grey As.", "No lower state came from starting with parallel or opposed spins.", "No value is given for the states at the Fermi level or the Sommerfeld coefficient, since the states vary too steeply with energy there for an average to describe them."], "on_the_method": {"known_error": "On compounds with a large volume per atom in our tests, it missed measured formation enthalpies by 0.06 eV per atom and volumes by 1.7% on average. Its competing phases and elements may have used any of our builds. Put on one zero, their energies agreed within 0.13 meV per atom in nine of ten, but about one magnetic run in fifty ended in another state."}}, "run_times": {"relaxation_and_ground_state": ["The learned potential PET-MAD, first guess at the structure, which DFT may not use (7 atoms): 17 s on 4 vCPUs (AMD EPYC).", "Our DFT code, r²SCAN+rVV10 single point, 8 runs (7 atoms): from 9 s (147 k-points, light settings) to 20 s (147 k-points, spin-polarised, light settings) on 4 vCPUs (AMD EPYC), summing to 2.0 min.", "Our DFT code, r²SCAN+rVV10 single point, 6 runs (14 atoms, 72 k-points, spin-polarised, light settings): 8 to 11 s each on 16 vCPUs (AMD EPYC), summing to 54 s.", "Our DFT code, r²SCAN+rVV10 relaxation (7 atoms, 200 k-points, 5 steps): 10 s on 16 vCPUs (AMD EPYC).", "Our DFT code, r²SCAN+rVV10 single point with band energies (7 atoms, 243 k-points, bands at 111 k-points): 8 s on 16 vCPUs (AMD EPYC).", "Our DFT code, r²SCAN+rVV10 single point with density of states (7 atoms, 72 k-points, 576-point k-mesh for the density of states): 18 s on 4 vCPUs (AMD EPYC).", "Our DFT code, r²SCAN+rVV10+SOC single point with density of states (7 atoms, 72 k-points, 576-point k-mesh for the density of states): 18 s on 16 vCPUs (AMD EPYC).", "Together these used 34 vCPU-minutes."]}}